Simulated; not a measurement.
{"subject": "A step of wet etching: the Si–Ge bond of Si(OH)₃–GeH₃, attacked in water by H₂O₂, as an oxidant, with 3 further water molecules", "context": "The cluster is a free molecule that stands for one site of SiGe, with no lattice to hold it. The etchant is met in peroxide baths. Clusters and etchants are crossed systematically, so this needn't be a workable etch, and one step's rate isn't a film's etch rate.", "cluster_smiles": "O[Si:1](O)(O)[GeH3:2]", "etchant_smiles": "[OH:3][OH:4]", "numbered_atoms": "1 is the centre, 2 leaves it, and 3 or an atom like it attacks, and parts from 4. Protons on N, O, S and halogens are free to move, so the names are of the starting forms.", "total_charge": 0, "method": {"search": "A learned potential (OrbMol-v2), with a correction for the solvent that we fitted to DFT, searched at random for the complexes, intermediates and saddles, with protons passing directly or by way of the other molecules. It kept only paths on which the named etchant breaks the named bond, though a water may bind the centre too, and which leave the cluster's other bonds whole. So an attack by another of the molecules, on another bond or on a capping group may be faster. Most of that search ran on a quicker network that we taught to copy the potential, which then refined the lowest. All structures are closed shells, so no path by way of radicals, or of the solid's own electrons and holes, was searched.", "structures_and_vibrations": "B3LYP-D4 in PySCF, in a C-PCM continuum of water with SMD's radii (but at least 2 Å for metals), then converged the lowest candidates, followed each saddle downhill to both its ends by relaxations in short steps, and gave the vibrations, by differences of its forces. Its basis is def2-SVP on H to F, and def2-TZVP on heavier atoms without the main groups' f functions, with diffuse functions on N, chalcogens and halogens. Every structure, vibration and energy here is from DFT or beyond. ", "energies": "Final energies are single points by PySCF, in the def2-TZVPD basis with density fitting, in SMD's continuum of water at 25 °C, with SMD18's radii for Br and I and at least 2 Å for each metal. Elements past Kr have def2's scalar-relativistic core potentials, and there is no other relativity, no spin–orbit coupling and no counterpoise correction. The second continuum is C-PCM, with 1.2 times the van der Waals radii (1.32 Å for H, and at least 2.4 Å for metals) and no surface tensions. The values in a vacuum are on the same structures. There most ions with two or more negative charges don't bind their last electrons, which only the basis holds in. CCSD(T) is a composite estimate of its basis limit in a vacuum, with ωB97M-V's solvation energy added: Hartree–Fock in quadruple zeta, MP2's correlation extrapolated from triple and quadruple zeta (both by PySCF), and Psi4's DLPNO-CCSD(T) less its local MP2 in triple zeta, with its normal cut-offs, but for a tight one on pairs and looser ones on triples. The bases are jun-cc-pV(n+d)Z for H, B to F and Al to Cl, cc-pwCVnZ for the d block, and aug-cc-pwCVnZ less its highest diffuse shell for the heavier p block, with core potentials from Cu on. The d block's outer cores and the heavier p block's d shells are correlated, and other cores are frozen. On 14 small reactions of ours, the local approximation was 0.014 eV (0.6% of their mean size) from canonical CCSD(T) on average, and at most 0.04 eV (3%), and bound every complex a little too weakly.", "charges_and_bond_orders": "Charges, Wiberg's bond orders (both in intrinsic atomic orbitals) and frontier levels are ωB97M-V's in SMD. Atoms are numbered by their lines in that point's own structure, and angles are in degrees.", "free_energies": "A free energy adds to each method's energy the zero-point and thermal terms of a rigid rotor and harmonic oscillator, with Grimme's free-rotor entropy for soft modes, at 1 mol/L. Each state is the lowest arrangement that was found for it, with no symmetry number or entropy of conformers, so values are for one bond. Changes of conformer and of hydrogen bonds, the moves of protons away from an intermediate's centre or within the reactants' and products' complexes, and a metal's uptake of water are all taken to be fast.", "barriers_and_rates": "The barrier is the largest rise in free energy along the path, from the separate reactants, their complex, or any intermediate that is reached before that rise's top. B3LYP-D4, with estimated thermal terms, judges which minima off the path are so reached. But where such a minimum seemed deep enough to raise the barrier, and its way in lay within about 30 kJ/mol of that top, ωB97M-V at 25 °C settles it for all methods. Every method's barrier is along the path that is lowest by ωB97M-V, which needn't be its own lowest. Rates are Eyring's, with no tunnelling or recrossing. The continuum is that of pure water at 25 °C at every temperature, which is a rough stand-in for a hot or concentrated bath, and its own entropy is counted in the energy. Bringing molecules together costs a gas's entropy here, so a barrier from the separate reactants probably grows too fast with temperature, by roughly 15 kJ/mol in 100 K, and these rates give no reliable activation energy."}, "known_errors": "These calculations missed their check against measurements, in every method. On 31 measured rates of molecules in water, ωB97M-V's barriers are 13 kJ/mol (17%) off on average, which is over a hundredfold in rate. It orders 49 of 53 clearly different pairs of molecules' rates rightly, but its differences are about as far off as the measured ones are large. Against 19 etch rates of Si, Ge and their compounds, each taken as one site's barrier, it's 27 kJ/mol (30%) off, and orders only 16 of 21 clear pairs rightly, so it doesn't predict selectivities. Its 22 activation energies are 30 kJ/mol (51%) too low on average. No molecule tested an oxidation, fluoride's attack on Si, or any bond of Si or Ge but Si–O, and nothing tested HfO₂, ZrO₂, a low-k film or any III–V compound but AlN. For bonds of Ge, ωB97M-V rightly makes SiGe slower than Si in TMAH, but with a barrier 40 kJ/mol (46%) too high. That of Ge in H₂O₂ is 57 (83%) too high, which wrongly makes it slower than Si there, though it really etches far faster. In our oxidations by peroxides, ωB97M-V is on average 14 kJ/mol (about 12% of the barrier) above CCSD(T) at 100 highest saddles whose O–O is over 1.7 Å, by up to 49, but on average level with it at 292 shorter ones. So a barrier with a long O–O is probably too high, and its choice between two mechanisms with unlike O–O lengths is unreliable. The products' complex is the lowest oxidised form that was found, which may lie further steps beyond the last saddle. In our own tests, three new searches in place of the one, with an earlier and less thorough way of following them up, moved 102 barriers by 4 kJ/mol (6%) on average, 13 of them by over 10, and by at most 26. Converging and vibrating the structures again in a triple-zeta basis on every atom moved 21 smaller cases' barriers by 1.2 kJ/mol (1.4%) on average, and by at most 4. The forces leave out the grid's response. Adding it, on a finer grid, moved 34 structures' free energies by 0.3 kJ/mol on average (0.4% of a typical barrier), and by at most 3.", "separate_reactants": {"about": "The zero of every level is the cluster alone at 1 mol/L, and the etchant together with its waters at 1 mol/L, each in the continuum.", "cluster": {"centre": "Si2", "centre's_charge": 1.61, "centre's_neighbours": [{"atoms": "Si2–Ge5", "group": "GeH₃, which leaves", "length_ang": 2.386, "bond_order": 0.88, "charge": 0.12}, {"atoms": "Si2–O1", "group": "OH", "length_ang": 1.647, "bond_order": 0.74, "charge": -0.92, "hydrogen_bonds_accepted": 0, "angle_from_the_leaving_atom": 112}, {"atoms": "Si2–O3", "group": "OH", "length_ang": 1.647, "bond_order": 0.74, "charge": -0.92, "hydrogen_bonds_accepted": 0, "angle_from_the_leaving_atom": 112}, {"atoms": "Si2–O4", "group": "OH", "length_ang": 1.647, "bond_order": 0.74, "charge": -0.92, "hydrogen_bonds_accepted": 0, "angle_from_the_leaving_atom": 112}], "highest_filled_eV": -9.786, "lowest_empty_eV": 0.733}, "etchant_with_its_waters": {"molecules": "H₂O₂ + 3 H₂O", "highest_filled_eV": -10.452}}, "mechanism": "oxidation in several steps", "lowest_path_found": [{"point": "the reactants' complex", "molecules": "GeSiH₆O₃ + H₂O₂ + 3 H₂O", "free_energy_at_25_C_kJ_per_mol": {"ωB97M-V": 20.5, "PBE0-D3(BJ)": 17.9, "r²SCAN-D4": 16.4, "LC-ωPBE-D3(BJ)": 23.5, "ωB97M-V in C-PCM": 16.3}, "energy_without_thermal_terms_by_ωB97M-V_kJ_per_mol": -43.7, "centre": "Si2", "centre's_charge": 1.54, "centre's_neighbours": [{"atoms": "Si2–Ge5", "group": "GeH₃, which leaves", "length_ang": 2.377, "bond_order": 0.91, "charge": 0.17}, {"atoms": "Si2–O1", "group": "OH", "length_ang": 1.649, "bond_order": 0.76, "charge": -0.93, "hydrogen_bonds_accepted": 0, "angle_from_the_leaving_atom": 109}, {"atoms": "Si2–O3", "group": "OH", "length_ang": 1.657, "bond_order": 0.72, "charge": -0.91, "hydrogen_bonds_accepted": 1, "angle_from_the_leaving_atom": 114}, {"atoms": "Si2–O4", "group": "OH", "length_ang": 1.645, "bond_order": 0.77, "charge": -0.93, "hydrogen_bonds_accepted": 0, "angle_from_the_leaving_atom": 108}]}, {"point": "saddle 1", "what": "Between the two ends of its descents, Si2–O7 forms and H18 moves from O7 to O8.", "unstable_mode_per_cm": "473i", "that_mode_mostly_changes": ["O7–H18", "O8–H18"], "free_energy_at_25_C_kJ_per_mol": {"ωB97M-V": 68.8, "PBE0-D3(BJ)": 67.0, "r²SCAN-D4": 56.0, "LC-ωPBE-D3(BJ)": 70.5, "ωB97M-V in C-PCM": 72.9}, "energy_without_thermal_terms_by_ωB97M-V_kJ_per_mol": 12.2, "note": "By ωB97M-V, with the thermal terms, it lies under a neighbouring minimum, and so is no barrier from that side.", "centre": "Si2", "centre's_charge": 1.54, "centre's_neighbours": [{"atoms": "Si2–Ge5", "group": "GeH₃, which leaves", "length_ang": 2.404, "bond_order": 0.85, "charge": 0.12}, {"atoms": "Si2–O1", "group": "OH", "length_ang": 1.714, "bond_order": 0.64, "charge": -0.94, "hydrogen_bonds_accepted": 0, "angle_from_the_leaving_atom": 92}, {"atoms": "Si2–O3", "group": "OH", "length_ang": 1.701, "bond_order": 0.66, "charge": -0.87, "hydrogen_bonds_accepted": 1, "angle_from_the_leaving_atom": 121}, {"atoms": "Si2–O4", "group": "OH", "length_ang": 1.673, "bond_order": 0.72, "charge": -0.91, "hydrogen_bonds_accepted": 0, "angle_from_the_leaving_atom": 123}, {"atoms": "Si2–O7", "group": "O(O)", "length_ang": 2.004, "bond_order": 0.35, "charge": -0.47, "hydrogen_bonds_accepted": 1, "angle_from_the_leaving_atom": 84}], "other_changing_bonds": [{"atoms": "O7–H18", "length_ang": 1.257, "bond_order": 0.38}, {"atoms": "O8–H18", "length_ang": 1.166, "bond_order": 0.47}]}, {"point": "intermediate 1", "what": "an adduct", "molecules": "GeSiH₇O₅⁻ + H₃O⁺ + 2 H₂O", "free_energy_at_25_C_kJ_per_mol": {"ωB97M-V": 74.4, "PBE0-D3(BJ)": 68.4, "r²SCAN-D4": 54.3, "LC-ωPBE-D3(BJ)": 79.2, "ωB97M-V in C-PCM": 73.3}, "energy_without_thermal_terms_by_ωB97M-V_kJ_per_mol": 7.5, "centre": "Si2", "centre's_charge": 1.56, "centre's_neighbours": [{"atoms": "Si2–Ge5", "group": "GeH₃, which leaves", "length_ang": 2.426, "bond_order": 0.81, "charge": 0.1}, {"atoms": "Si2–O1", "group": "OH", "length_ang": 1.698, "bond_order": 0.66, "charge": -0.88, "hydrogen_bonds_accepted": 1, "angle_from_the_leaving_atom": 120}, {"atoms": "Si2–O3", "group": "OH", "length_ang": 1.784, "bond_order": 0.52, "charge": -0.85, "hydrogen_bonds_accepted": 1, "angle_from_the_leaving_atom": 91}, {"atoms": "Si2–O4", "group": "OH", "length_ang": 1.692, "bond_order": 0.68, "charge": -0.87, "hydrogen_bonds_accepted": 1, "angle_from_the_leaving_atom": 126}, {"atoms": "Si2–O6", "group": "O(O)", "length_ang": 1.798, "bond_order": 0.54, "charge": -0.58, "hydrogen_bonds_accepted": 0, "angle_from_the_leaving_atom": 82}]}, {"point": "saddle 2", "what": "Between the two ends of its descents, Ge5–O6 forms, Si2–Ge5 breaks, O6–O7 breaks, H13 moves from O4 to O7 and H21 moves from O9 to O4.", "unstable_mode_per_cm": "352i", "that_mode_mostly_changes": ["O6–O7", "Ge5–O6"], "free_energy_at_25_C_kJ_per_mol": {"ωB97M-V": 95.9, "PBE0-D3(BJ)": 78.5, "r²SCAN-D4": 47.7, "LC-ωPBE-D3(BJ)": 113.7, "ωB97M-V in C-PCM": 94.6}, "energy_without_thermal_terms_by_ωB97M-V_kJ_per_mol": 31.6, "centre": "Si2", "centre's_charge": 1.66, "centre's_neighbours": [{"atoms": "Si2–Ge5", "group": "GeH₃, which leaves", "length_ang": 2.562, "bond_order": 0.61, "charge": 0.05}, {"atoms": "Si2–O1", "group": "OH", "length_ang": 1.691, "bond_order": 0.66, "charge": -0.88, "hydrogen_bonds_accepted": 1, "angle_from_the_leaving_atom": 96}, {"atoms": "Si2–O3", "group": "OH", "length_ang": 1.694, "bond_order": 0.66, "charge": -0.88, "hydrogen_bonds_accepted": 1, "angle_from_the_leaving_atom": 93}, {"atoms": "Si2–O4", "group": "OH", "length_ang": 1.717, "bond_order": 0.59, "charge": -0.86, "hydrogen_bonds_accepted": 1, "angle_from_the_leaving_atom": 166}, {"atoms": "Si2–O6", "group": "O(O)", "length_ang": 1.708, "bond_order": 0.67, "charge": -0.57, "hydrogen_bonds_accepted": 0, "angle_from_the_leaving_atom": 72}], "other_changing_bonds": [{"atoms": "O4–H21", "length_ang": 1.453, "bond_order": 0.22}, {"atoms": "Ge5–O6", "length_ang": 2.589, "bond_order": 0.15}, {"atoms": "O6–O7", "length_ang": 1.607, "bond_order": 0.83}, {"atoms": "O9–H21", "length_ang": 1.051, "bond_order": 0.61}]}, {"point": "the products' complex", "molecules": "GeSiH₆O₄ + 4 H₂O", "free_energy_at_25_C_kJ_per_mol": {"ωB97M-V": -456.4, "PBE0-D3(BJ)": -439.4, "r²SCAN-D4": -452.3, "LC-ωPBE-D3(BJ)": -447.2, "ωB97M-V in C-PCM": -456.2}, "energy_without_thermal_terms_by_ωB97M-V_kJ_per_mol": -522.8, "centre": "Si2", "centre's_charge": 1.93, "centre's_neighbours": [{"atoms": "Si2–Ge5", "group": "GeH₃(O), which leaves", "length_ang": 3.171, "bond_order": 0, "charge": 0.83}, {"atoms": "Si2–O1", "group": "OH", "length_ang": 1.638, "bond_order": 0.74, "charge": -0.92, "hydrogen_bonds_accepted": 0}, {"atoms": "Si2–O3", "group": "OH", "length_ang": 1.634, "bond_order": 0.76, "charge": -0.94, "hydrogen_bonds_accepted": 0}, {"atoms": "Si2–O4", "group": "OH", "length_ang": 1.634, "bond_order": 0.76, "charge": -0.95, "hydrogen_bonds_accepted": 0}, {"atoms": "Si2–O6", "group": "O(Ge)", "length_ang": 1.634, "bond_order": 0.73, "charge": -0.98, "hydrogen_bonds_accepted": 1}]}], "barrier": {"at_25_C_kJ_per_mol": {"ωB97M-V": 95.9, "PBE0-D3(BJ)": 78.5, "r²SCAN-D4": 56.0, "LC-ωPBE-D3(BJ)": 113.7, "ωB97M-V in C-PCM": 94.6}, "range_over_the_methods_kJ_per_mol": 57.7, "that_range_as_percent_of_ωB97M-V's_barrier": 60, "by_ωB97M-V_it_runs": "from the separate reactants to saddle 2", "its_parts_by_ωB97M-V_kJ_per_mol": {"energy_in_a_vacuum": -34.1, "the_continuum": 65.7, "zero_point_energy": 6.1, "thermal_enthalpy": -5.3, "minus_T_times_entropy": 63.5}, "the_same_rise_by_the_structures'_B3LYP-D4_kJ_per_mol": 80.0}, "rates": [{"celsius": 25, "barrier_by_ωB97M-V_kJ_per_mol": 95.9, "log10_of_the_rate_per_second_with_1_mol_per_L_of_etchant": {"ωB97M-V": -4.0, "PBE0-D3(BJ)": -1.0, "r²SCAN-D4": 3.0, "LC-ωPBE-D3(BJ)": -7.1, "ωB97M-V in C-PCM": -3.8}, "log10_of_the_dilute_rate_constant_from_the_separate_reactants_by_ωB97M-V_L_per_mol_s": -4.0}, {"celsius": 80, "barrier_by_ωB97M-V_kJ_per_mol": 108.0, "log10_of_the_rate_per_second_with_1_mol_per_L_of_etchant": {"ωB97M-V": -3.1, "PBE0-D3(BJ)": -0.5, "r²SCAN-D4": 2.9, "LC-ωPBE-D3(BJ)": -5.7, "ωB97M-V in C-PCM": -2.9}}], "another_path": {"mechanism": "oxidation in several steps", "points": ["the reactants' complex", "saddle 1", "intermediate 1", {"point": "saddle 3", "what": "Between the two ends of its descents, H19 moves from O9 to O8 and H20 moves from O8 to O3.", "unstable_mode_per_cm": "485i", "that_mode_mostly_changes": ["O9–H19", "O8–H19"], "free_energy_at_25_C_kJ_per_mol": {"ωB97M-V": 80.2, "PBE0-D3(BJ)": 73.9, "r²SCAN-D4": 58.1, "LC-ωPBE-D3(BJ)": 83.5, "ωB97M-V in C-PCM": 85.1}, "energy_without_thermal_terms_by_ωB97M-V_kJ_per_mol": 17.9, "centre": "Si2", "centre's_charge": 1.54, "centre's_neighbours": [{"atoms": "Si2–Ge5", "group": "GeH₃, which leaves", "length_ang": 2.426, "bond_order": 0.82, "charge": 0.11}, {"atoms": "Si2–O1", "group": "OH", "length_ang": 1.7, "bond_order": 0.66, "charge": -0.89, "hydrogen_bonds_accepted": 1, "angle_from_the_leaving_atom": 123}, {"atoms": "Si2–O3", "group": "OH", "length_ang": 1.79, "bond_order": 0.53, "charge": -0.87, "hydrogen_bonds_accepted": 1, "angle_from_the_leaving_atom": 91}, {"atoms": "Si2–O4", "group": "OH", "length_ang": 1.7, "bond_order": 0.66, "charge": -0.87, "hydrogen_bonds_accepted": 1, "angle_from_the_leaving_atom": 124}, {"atoms": "Si2–O6", "group": "O(O)", "length_ang": 1.79, "bond_order": 0.55, "charge": -0.58, "hydrogen_bonds_accepted": 0, "angle_from_the_leaving_atom": 83}], "other_changing_bonds": [{"atoms": "O3–H20", "length_ang": 1.506, "bond_order": 0.21}, {"atoms": "O8–H19", "length_ang": 1.161, "bond_order": 0.47}, {"atoms": "O8–H20", "length_ang": 1.041, "bond_order": 0.63}, {"atoms": "O9–H19", "length_ang": 1.269, "bond_order": 0.37}]}, {"point": "intermediate 2", "what": "an adduct", "molecules": "GeSiH₈O₅ + 3 H₂O", "free_energy_at_25_C_kJ_per_mol": {"ωB97M-V": 54.5, "PBE0-D3(BJ)": 56.5, "r²SCAN-D4": 46.8, "LC-ωPBE-D3(BJ)": 58.7, "ωB97M-V in C-PCM": 55.7}, "energy_without_thermal_terms_by_ωB97M-V_kJ_per_mol": -4.1, "centre": "Si2", "centre's_charge": 1.54, "centre's_neighbours": [{"atoms": "Si2–Ge5", "group": "GeH₃, which leaves", "length_ang": 2.413, "bond_order": 0.84, "charge": 0.12}, {"atoms": "Si2–O1", "group": "OH", "length_ang": 1.688, "bond_order": 0.68, "charge": -0.88, "hydrogen_bonds_accepted": 1, "angle_from_the_leaving_atom": 120}, {"atoms": "Si2–O3", "group": "OH", "length_ang": 1.672, "bond_order": 0.72, "charge": -0.91, "hydrogen_bonds_accepted": 0, "angle_from_the_leaving_atom": 125}, {"atoms": "Si2–O4", "group": "OH₂", "length_ang": 1.904, "bond_order": 0.39, "charge": -0.72, "hydrogen_bonds_accepted": 0, "angle_from_the_leaving_atom": 89}, {"atoms": "Si2–O6", "group": "O(O)", "length_ang": 1.773, "bond_order": 0.57, "charge": -0.57, "hydrogen_bonds_accepted": 0, "angle_from_the_leaving_atom": 85}]}, {"point": "saddle 4", "what": "Between the two ends of its descents, Ge5–O6 forms, Si2–Ge5 breaks, O6–O7 breaks and H13 moves from O4 to O7.", "unstable_mode_per_cm": "429i", "that_mode_mostly_changes": ["O6–O7", "Ge5–O6"], "free_energy_at_25_C_kJ_per_mol": {"ωB97M-V": 96.5, "PBE0-D3(BJ)": 80.9, "r²SCAN-D4": 48.4, "LC-ωPBE-D3(BJ)": 116.6, "ωB97M-V in C-PCM": 93.0}, "energy_without_thermal_terms_by_ωB97M-V_kJ_per_mol": 38.2, "centre": "Si2", "centre's_charge": 1.65, "centre's_neighbours": [{"atoms": "Si2–Ge5", "group": "GeH₃, which leaves", "length_ang": 2.521, "bond_order": 0.63, "charge": 0.11}, {"atoms": "Si2–O1", "group": "OH", "length_ang": 1.65, "bond_order": 0.74, "charge": -0.93, "hydrogen_bonds_accepted": 0, "angle_from_the_leaving_atom": 94}, {"atoms": "Si2–O3", "group": "OH", "length_ang": 1.685, "bond_order": 0.67, "charge": -0.88, "hydrogen_bonds_accepted": 1, "angle_from_the_leaving_atom": 97}, {"atoms": "Si2–O4", "group": "OH₂", "length_ang": 1.798, "bond_order": 0.47, "charge": -0.72, "hydrogen_bonds_accepted": 0, "angle_from_the_leaving_atom": 162}, {"atoms": "Si2–O6", "group": "O(O)", "length_ang": 1.696, "bond_order": 0.68, "charge": -0.57, "hydrogen_bonds_accepted": 0, "angle_from_the_leaving_atom": 73}], "other_changing_bonds": [{"atoms": "Ge5–O6", "length_ang": 2.594, "bond_order": 0.16}, {"atoms": "O6–O7", "length_ang": 1.638, "bond_order": 0.79}]}, "the products' complex"], "barrier_at_25_C_kJ_per_mol": {"ωB97M-V": 96.5, "PBE0-D3(BJ)": 80.9, "r²SCAN-D4": 58.1, "LC-ωPBE-D3(BJ)": 116.6, "ωB97M-V in C-PCM": 93.0}}, "net_reaction": {"about": "That bond's reaction with the neutral reagent, between separate molecules in the continuum with no explicit water, each at 1 mol/L but for water, which is pure. The path's own products may differ from these, as by taking up water. Against eight measured equilibria, ωB97M-V's net reactions are 28 kJ/mol (109%) too favourable for the four in which HF replaces a borate's OH, and 6 (47%) off on average for the rest.", "smiles": "OO + O[Si](O)(O)[GeH3] >> O + O[Si](O)(O)[O][GeH3]", "free_energy_at_25_C_kJ_per_mol": {"ωB97M-V": -469.8, "PBE0-D3(BJ)": -448.8, "r²SCAN-D4": -460.3, "LC-ωPBE-D3(BJ)": -463.4, "CCSD(T)": -477.1, "ωB97M-V in C-PCM": -467.1}, "energy_without_thermal_terms_by_ωB97M-V_kJ_per_mol": -487.4}, "starts_in_the_search": 8433, "series": ["Si–GeH₃, with OH or GeH₃ on the centre, in which what changes is the number of GeH₃ groups on the centre", "Si–GeH₃, with H or OH on the centre, in which what changes is the number of OH groups on the centre", "Si–GeH₃, with OH or F on the centre, in which what changes is the number of F groups on the centre", "M(OH)₃–M′H₃, in which what changes is the elements M and M′", "Si(OH)₃–GeH₃ with each etchant"], "structures_ang": {"the separate cluster": ["O -0.523 -1.989 -0.038", "Si 0.410 -0.636 0.072", "O 1.190 -0.722 1.519", "O 1.567 -0.769 -1.092", "Ge -0.868 1.366 -0.151", "H -1.134 -2.079 -0.785", "H 0.675 -0.618 2.335", "H 2.160 -0.019 -1.254", "H -1.792 1.560 1.068", "H -1.745 1.314 -1.419", "H 0.060 2.593 -0.255"], "the reactants' complex": ["O -0.015 -2.333 -1.393", "Si 0.987 -1.219 -0.704", "O 0.403 -1.020 0.834", "O 0.957 0.229 -1.484", "Ge 3.213 -2.047 -0.788", "O -2.460 -1.174 -0.589", "O -2.331 -1.090 0.845", "O -1.564 1.291 -1.231", "O -1.379 2.681 1.121", "O 0.876 1.319 2.001", "H -0.969 -2.143 -1.247", "H 0.624 -0.167 1.310", "H 0.089 0.707 -1.480", "H 3.682 -2.248 -2.243", "H 4.181 -1.061 -0.104", "H 3.316 -3.402 -0.058", "H -2.279 -0.237 -0.881", "H -1.345 -1.112 0.969", "H -1.554 1.857 -0.420", "H -1.978 1.823 -1.927", "H -2.157 2.566 1.691", "H -1.268 3.642 1.040", "H 0.892 1.291 2.969", "H 0.079 1.849 1.767"], "saddle 1": ["O 1.305 1.620 2.410", "Si 0.626 0.237 1.660", "O -1.007 0.707 1.731", "O 1.083 -0.842 2.854", "Ge 1.918 0.598 -0.334", "O -1.188 -2.001 1.355", "O -0.118 -1.321 0.644", "O -1.230 -0.972 -1.476", "O -2.335 1.257 -0.630", "O 0.374 -0.671 -3.572", "H 1.126 1.726 3.358", "H -1.167 1.472 2.305", "H 0.776 -1.752 2.728", "H 2.180 -0.669 -1.181", "H 1.225 1.615 -1.272", "H 3.303 1.190 0.015", "H -1.734 -1.243 1.654", "H -0.636 -1.145 -0.488", "H -1.691 -0.093 -1.318", "H -0.609 -0.860 -2.255", "H -1.966 2.068 -1.013", "H -1.878 1.150 0.240", "H 1.290 -0.634 -3.249", "H 0.352 -1.436 -4.169"], "intermediate 1": ["O -0.112 0.781 -1.406", "Si 0.171 0.944 0.260", "O 1.448 -0.301 0.236", "O -0.759 -0.099 1.213", "Ge 1.739 2.604 1.084", "O -0.984 2.308 0.460", "O -2.398 1.922 0.246", "O -0.256 -1.609 -2.684", "O 0.894 -2.584 -0.591", "O -0.882 -2.806 1.266", "H -0.741 1.428 -1.757", "H 2.284 -0.002 -0.153", "H -1.647 0.264 1.368", "H 3.177 2.332 0.566", "H 1.430 4.079 0.736", "H 1.838 2.542 2.630", "H -0.269 -0.701 -2.278", "H -2.840 2.471 0.916", "H -1.187 -1.854 -2.800", "H -1.770 -3.084 0.993", "H 1.196 -1.625 -0.234", "H 0.410 -2.352 -1.460", "H -0.914 -1.814 1.307", "H 0.172 -2.844 0.080"], "saddle 2": ["O -0.210 1.470 0.036", "Si -0.369 0.032 -0.839", "O 1.016 -0.936 -0.724", "O -1.143 -0.827 0.431", "Ge 0.331 1.034 -3.090", "O -1.669 -0.136 -1.934", "O -3.017 -0.814 -1.382", "O 0.156 1.613 2.743", "O -0.145 -0.943 2.714", "O 2.031 -1.832 1.657", "H 0.210 2.210 -0.425", "H 1.743 -0.705 -1.321", "H -2.086 -0.987 0.226", "H 1.809 1.543 -3.005", "H -0.478 2.276 -3.556", "H 0.332 0.065 -4.304", "H 0.059 1.660 1.757", "H -3.600 -0.036 -1.430", "H 0.028 0.052 2.876", "H 1.724 -1.580 0.749", "H -0.658 -0.936 1.796", "H 1.056 1.924 2.930", "H 2.126 -2.797 1.643", "H 0.754 -1.348 2.450"], "the products' complex": ["O 0.264 -3.136 1.500", "Si 0.461 -1.599 0.967", "O 1.975 -1.434 0.375", "O 0.177 -0.582 2.214", "Ge -2.433 -1.560 -0.328", "O -0.608 -1.374 -0.248", "O 0.650 1.972 1.513", "O -1.387 2.360 -0.332", "O 2.395 1.105 -0.535", "O 0.099 0.678 -1.958", "H 0.738 -3.420 2.295", "H 2.248 -0.539 0.054", "H 0.330 0.387 2.030", "H -2.996 -0.949 0.962", "H -2.702 -3.066 -0.440", "H -2.818 -0.782 -1.588", "H -0.146 -0.144 -1.470", "H -0.111 2.194 0.924", "H -0.929 1.846 -1.036", "H -1.461 3.261 -0.682", "H 1.388 1.825 0.885", "H 3.204 1.410 -0.974", "H -0.036 0.485 -2.897", "H 1.696 1.063 -1.230"], "saddle 3": ["O 1.009 -0.945 -0.227", "Si -0.677 -0.747 -0.132", "O -0.647 -0.278 1.596", "O -1.184 0.835 -0.492", "Ge -2.194 -2.583 0.332", "O -0.877 -1.312 -1.818", "O -0.196 -0.485 -2.829", "O 0.723 1.727 2.340", "O 0.690 2.678 0.115", "O 2.498 1.202 -1.219", "H 1.452 -0.838 0.627", "H -0.580 -1.021 2.214", "H -1.361 0.954 -1.438", "H -2.132 -3.793 -0.629", "H -3.667 -2.098 0.315", "H -1.966 -3.153 1.758", "H 2.450 1.305 -2.182", "H 0.726 -0.789 -2.762", "H 0.794 2.249 1.305", "H 0.179 0.869 2.115", "H -0.092 2.132 -0.178", "H 1.443 2.273 -0.401", "H 1.995 0.378 -1.021", "H 1.612 1.440 2.610"], "intermediate 2": ["O -0.801 0.542 1.027", "Si -0.902 -0.157 -0.507", "O -1.664 -1.644 -0.545", "O 0.665 -1.152 -0.083", "Ge 0.277 0.834 -2.365", "O -2.273 0.815 -1.070", "O -3.449 0.725 -0.191", "O 1.491 1.875 1.811", "O 2.884 0.213 0.188", "O 0.508 -2.736 2.029", "H -1.530 1.149 1.226", "H -2.608 -1.597 -0.757", "H 0.593 -1.756 0.718", "H 0.883 2.198 -1.956", "H -0.626 1.100 -3.590", "H 1.455 -0.040 -2.857", "H 1.403 2.793 1.515", "H -4.120 0.365 -0.798", "H 0.640 1.442 1.559", "H -0.035 -2.328 2.724", "H 1.538 -0.648 -0.002", "H 2.505 0.931 0.758", "H 0.051 -3.565 1.816", "H 3.115 0.643 -0.650"], "saddle 4": ["O 0.341 1.445 0.032", "Si -0.100 0.210 -0.971", "O 0.966 -1.094 -0.937", "O -1.183 -0.676 0.159", "Ge 0.836 1.310 -3.037", "O -1.395 0.438 -2.041", "O -2.900 0.041 -1.531", "O -0.014 1.530 2.799", "O -0.577 -1.148 2.531", "O 1.720 -2.193 1.514", "H 0.164 1.417 0.999", "H 1.768 -0.995 -1.472", "H -2.132 -0.578 -0.108", "H 2.383 1.420 -2.862", "H 0.339 2.760 -3.263", "H 0.632 0.563 -4.379", "H -0.734 2.103 3.107", "H -3.087 -0.663 -2.177", "H -0.341 -0.237 2.822", "H 1.492 -1.876 0.609", "H -1.000 -0.881 1.175", "H 0.779 1.852 3.258", "H 1.757 -3.159 1.443", "H 0.288 -1.590 2.331"]}, "run_times": ["search by a learned potential (OrbMol-v2) plus a model of solvation (24 atoms): 972 s on 32 vCPUs (Intel Xeon).", "convergence of saddles, with the descents to their ends, by B3LYP-D4 in C-PCM water, in PySCF, 5 runs (24 atoms): 418 to 1,041 s each on 8 vCPUs (AMD EPYC, Intel Xeon).", "relaxation of the lowest candidates by B3LYP-D4 in C-PCM water, in PySCF, 4 runs (24 atoms): 279 to 453 s each on 8 vCPUs (AMD EPYC, Intel Xeon).", "vibrations by B3LYP-D4 in C-PCM water, in PySCF, 8 runs (24 atoms): 489 to 817 s each on 16 vCPUs (AMD EPYC).", "search by a learned potential (OrbMol-v2) plus a model of solvation, 3 runs (11 to 13 atoms): 26 to 121 s each on 16 vCPUs (AMD EPYC, Intel Xeon).", "relaxation of the lowest candidates by B3LYP-D4 in C-PCM water, in PySCF, 5 runs (3 to 13 atoms): 17 to 149 s each on 4 vCPUs (AMD EPYC).", "vibrations by B3LYP-D4 in C-PCM water, in PySCF, 5 runs (3 to 13 atoms): 7 to 251 s each on 4 vCPUs (AMD EPYC, Intel Xeon).", "search by a learned potential (OrbMol-v2) plus a model of solvation, 2 runs (3 to 4 atoms): 10 to 60 s each on 4 vCPUs (AMD EPYC).", "def2-TZVPD single points in PySCF, in four functionals in SMD water, and in ωB97M-V also in C-PCM and a vacuum, 13 runs (3 to 24 atoms): 18 to 1,382 s each on 4 vCPUs (AMD EPYC, Intel Xeon)."]}